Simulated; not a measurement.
{"material": "amorphous Ta₄₀Si₃₉Hf₂₁ oxide", "nominal_atomic_percent": {"Hf": 6.56, "O": 68.75, "Si": 12.19, "Ta": 12.5}, "how_its_cells_were_made": "The learned potential PET-MAD-S 1.6 cooled 6 melts of about 99 atoms (starting temperature 4300 to 4500 K) at 95 to 99 K/ps, with its pressure corrected to DFT's, to 45% of their starting temperature, and then to 300 K in a few ps. VASP, in r²SCAN+rVV10 without spin, then relaxed each glass's atoms and volume at 0 K. Springs kept the hot anions from pairing. So fast a quench leaves more disorder than a real glass has, and the composition may really crystallise or unmix.", "cell": "Number 3 of 6. One cell's values scatter about the glass's.", "atoms_in_the_cell": {"Hf": 6, "O": 66, "Si": 12, "Ta": 12}, "structure": {"method": "A learned potential's quench, last relaxed in r²SCAN+rVV10 by our DFT code.", "cubic_cell_side_angstrom": 11.032, "positions_angstrom": {"Hf": [[1.55, 3.5, 9.81], [0.99, 6.54, 0.23], [4.28, 3.01, 5.65], [0.13, 10.2, 4.33], [8.52, 3.48, 9.63], [8.75, 2.84, 6.36]], "O": [[7.56, 10.46, 9.25], [4.38, 4.97, 6.56], [5.78, 10.65, 7.19], [1.16, 10.83, 9.72], [4.89, 1.83, 4.22], [9.92, 0.47, 3.44], [5.37, 5.65, 8.88], [6.07, 10.52, 0.33], [3.83, 10.79, 5.18], [8.74, 9.06, 0.02], [8.2, 9.94, 2.11], [3.11, 4.25, 8.87], [9.35, 9.97, 5.49], [0.15, 6.52, 7.16], [3.97, 8.84, 6.78], [0.52, 2.08, 1.63], [4.35, 10.61, 2.28], [6.92, 7.47, 9.89], [7.55, 1.71, 10.1], [10.83, 3.23, 5.45], [4.84, 8.41, 0.94], [9.4, 6.92, 9.07], [7.86, 0.94, 6.72], [1.31, 3.91, 3.29], [0.73, 8.32, 5.48], [7.51, 3.01, 8.0], [1.75, 11.02, 3.56], [0.53, 5.77, 4.79], [0.57, 5.47, 9.55], [9.06, 3.06, 1.54], [10.32, 6.73, 1.16], [2.41, 2.48, 5.69], [9.74, 4.54, 3.52], [3.5, 10.32, 10.8], [2.92, 6.87, 5.25], [8.12, 7.22, 2.84], [1.45, 8.94, 8.03], [10.58, 8.84, 2.9], [8.28, 2.36, 4.14], [9.65, 0.67, 0.45], [4.91, 1.11, 9.42], [4.53, 6.77, 2.89], [6.28, 6.64, 5.06], [7.34, 4.63, 3.08], [5.35, 2.21, 7.1], [3.21, 0.13, 7.72], [0.77, 8.27, 10.42], [2.61, 2.08, 10.69], [3.01, 6.64, 8.04], [7.45, 4.91, 10.35], [10.44, 2.97, 10.41], [7.34, 1.18, 1.8], [8.14, 4.65, 5.71], [5.31, 5.95, 0.45], [6.88, 10.46, 4.51], [4.31, 4.37, 4.1], [1.6, 2.07, 8.37], [9.65, 4.47, 8.15], [2.99, 2.22, 2.36], [10.04, 9.46, 8.77], [7.68, 8.6, 7.31], [10.14, 1.98, 7.46], [1.65, 4.27, 0.74], [2.78, 6.78, 0.96], [0.72, 0.14, 6.06], [9.31, 7.05, 5.23]], "Si": [[4.22, 10.47, 6.69], [10.41, 5.86, 8.45], [8.52, 3.54, 3.0], [6.27, 6.01, 10.17], [0.53, 9.41, 9.29], [10.86, 6.97, 5.61], [10.21, 2.14, 0.79], [4.0, 5.34, 8.11], [4.34, 6.93, 1.29], [0.14, 4.31, 4.28], [1.72, 3.12, 1.94], [4.66, 9.97, 0.83]], "Ta": [[4.48, 6.08, 4.62], [2.91, 0.61, 9.58], [7.87, 10.97, 0.18], [7.7, 10.16, 6.19], [8.33, 8.55, 9.1], [0.83, 1.84, 6.65], [3.51, 0.72, 3.48], [8.05, 0.4, 3.3], [7.9, 5.97, 4.42], [9.27, 8.2, 1.8], [6.41, 1.25, 8.37], [2.38, 7.9, 6.82]]}}, "density": {"method": "The volume that VASP's r²SCAN+rVV10 gave after the learned potential's quench.", "known_error": "It was 4% from the measured density (root mean square) in 45 oxide glasses and dense films.", "g_per_cm3": 5.73}, "thermal_conductivity": {"method": "Calculated by the harmonic theory of Allen and Feldman, in r²SCAN+rVV10 without spin, by our plane-wave PAW DFT code. That relaxed the cell's atoms again at its volume, to 0.003 eV/Å, and found its force constants by perturbation theory, at 500 eV and Γ. They were interpolated to 4×4×4 wavevectors, with the long-ranged forces of the Born charges. A mode's diffusivity sums its couplings to the others by the heat flux, and we gave that sum's delta function a Gaussian's standard deviation of 1.3 meV, which is four spacings of the lower half of the modes. The modes have Bose–Einstein statistics, and the structure is frozen at every temperature. Anharmonicity, the long free paths of sound waves, any electrons' heat and a film's interfaces are left out.", "known_error": "It usually reads low, and it failed its check on films. For about 55 bulk oxide glasses at room temperature, it gave a median 0.8 of the measured value, and 0.65 to 1.1 for eight in ten. About a quarter of those were measured as diffusivities, which we multiplied by our own heat capacities. For 19 oxide and nitride films the median was 0.8 too, but that range was 0.5 to 1.6, and it predicted the changes between one laboratory's films no better than assuming none. In–Zn and In–Ga–Zn oxides read 0.45 to 0.75, and no oxide of Hf or Zr could be checked. Other temperatures are nearly unchecked, and the cold values can be much lower still, as Si₃N₄'s was at 100 K.", "cautions": ["Some of these results are doubtful; see the notes after them."], "at_300_k_w_per_m_k": 0.661, "along_x_y_and_z_at_300_k_w_per_m_k": [0.631, 0.662, 0.689], "by_temperature_w_per_m_k": {"100 K": 0.363, "150 K": 0.477, "200 K": 0.557, "250 K": 0.616, "300 K": 0.661, "400 K": 0.724, "500 K": 0.763, "600 K": 0.789}, "notes_on_the_results": {"cautions": ["In this cell, some interpolated modes away from Γ are imaginary, and are left out."]}}, "dielectric_response": {"method": "Perturbation theory in r²SCAN+rVV10 by our DFT code, on a shifted 2×2×2 mesh, with the ions' part from the harmonic modes at Γ. One soft mode can dominate that part in a cell.", "known_error": "These weren't themselves checked against measurements. In 356 oxide cells both constants were a median 2% above those of a method in VASP, whose static constant erred by about 25% against measured oxides. That one was 1.6 to 1.8 times too high for five of nine films with much La or Zr, and only 0.4 to 0.6 of the four highest measured constants, those of Nb₂O₅, SrTa₂O₆, LaLuO₃ and a bismuth borate.", "electronic_dielectric_constant": 3.35, "static_dielectric_constant": 10.9, "mean_born_charges_e": {"Hf": 4.89, "O": -2.13, "Si": 3.74, "Ta": 5.56}}, "run_times": ["r²SCAN+rVV10 relaxation, perturbation theory with a field and Allen–Feldman sums in our DFT code (96 atoms): 557 s on 16 vCPUs (AMD EPYC)."]}